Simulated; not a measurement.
{"material": "amorphous Si₀.₆Zr₀.₄O₂ on Si", "family": "amorphous insulators on silicon, germanium and other cubic channels", "design": {"channel": "Si", "host": "Si", "guest": "Zr", "share": 0.4, "nitrogen": 0}, "what": "one cell of amorphous Si₀.₆Zr₀.₄O₂", "formula": "Zr14O70Si21", "method": "Quenched from the melt with the learned potential PET-MAD, which also gave the vibrations, and relaxed with its cell in r²SCAN (our DFT code). The gap with vibrations is from one snapshot, so its difference from the gap at rest is noisy. A gap is at Γ. It passes over one filled level for every 20 anions, and up to as many empty ones that are spread over fewer than ten atoms. The optical permittivity is from r²SCAN in VASP.", "check_against_measurements": {"summary": "This method failed its check, against internal photoemission from one group on 12 channels and photoemission from seven groups on silicon. Between channels, a change in the insulator's conduction edge over the channel's valence edge was 0.68 eV off (root mean square), where 0.5 was allowed and predicting no change gives 0.70. A change of insulator was 0.69 eV off for electrons, against 0.64, and 0.87 for holes, against 0.92. Without silica, both were about twice as far off as predicting no change. Against internal photoemission, the conduction edges of insulators other than silica lay 0.5 eV too low on silicon, on average, and 0.5 eV too high on germanium. Barriers for holes were 0.7 eV too high on average, and Al₂O₃'s and HfO₂'s on silicon 0.9 to 2.3 eV too high. Nine of the alloy channels weren't compared, SiGe among them. The channel's gap, which the barrier for electrons subtracts, is unchecked, as are the density, the permittivity and the bonds.", "properties": {}}, "caveats": ["By our own rule, a cell is partly crystallised if its cations' strongest Bragg peak is over half a perfect crystal's. Glassy ones have 0.15 to 0.4 of it, and some lie between.", "The hybrid's gaps of these glasses can miss those of real films by about 2 eV either way. Silica's is 9.9 eV against a measured 8.9 (Afanas'ev and Stesmans, 2000)."], "quench_ps": 13.8, "partly_crystallised": false, "density_g_cm3": 3.279, "optical_permittivity_zz": 2.868, "gap_ev": {"r2scan": 5.358, "hse06": 6.553, "dielectric_dependent_pbe0": 8.361, "dielectric_dependent_pbe0_with_vibrations": 7.849}, "cations": {"Si": {"anions_around": 4.0, "median_bond_angstrom": 1.624}, "Zr": {"anions_around": 5.714, "median_bond_angstrom": 2.103}}, "largest_force_left_ev_angstrom": 0.047, "structure_from_learned_potential": {"lattice_angstrom": [[11.546, 0.0, 0.0], [0.0, 11.546, 0.0], [0.0, 0.0, 11.546]], "sites_fractional": [["O", 0.8169, 0.7357, 0.2036], ["Si", 0.9299, 0.2612, 0.1387], ["Zr", 0.7563, 0.8278, 0.3618], ["O", 0.6382, 0.5847, 0.8204], ["Si", 0.1247, 0.5242, 0.5527], ["Si", 0.4945, 0.8069, 0.7449], ["O", 0.9448, 0.7914, 0.3687], ["O", 0.6926, 0.5392, 0.1912], ["O", 0.0408, 0.5871, 0.2308], ["O", 0.3714, 0.8009, 0.3677], ["O", 0.1615, 0.0241, 0.6242], ["O", 0.1776, 0.8751, 0.9343], ["O", 0.7864, 0.8829, 0.9689], ["Zr", 0.1889, 0.1764, 0.5477], ["O", 0.0587, 0.2627, 0.7793], ["Zr", 0.1385, 0.2298, 0.9286], ["Si", 0.2607, 0.6938, 0.6896], ["Zr", 0.9585, 0.5895, 0.9021], ["Si", 0.5118, 0.4849, 0.449], ["Si", 0.2605, 0.8762, 0.3218], ["O", 0.7744, 0.2531, 0.7445], ["O", 0.3014, 0.2106, 0.1658], ["O", 0.0512, 0.6338, 0.5047], ["O", 0.6002, 0.7572, 0.3614], ["O", 0.7435, 0.9751, 0.2762], ["Si", 0.472, 0.7132, 0.3229], ["Zr", 0.3636, 0.3518, 0.0884], ["O", 0.7719, 0.4561, 0.6393], ["O", 0.1773, 0.7961, 0.2436], ["Zr", 0.5572, 0.23, 0.4326], ["O", 0.8754, 0.0744, 0.6185], ["O", 0.8849, 0.1345, 0.1784], ["O", 0.8055, 0.2678, 0.5167], ["O", 0.6237, 0.7709, 0.6982], ["O", 0.5807, 0.5587, 0.5457], ["Zr", 0.0164, 0.7566, 0.1986], ["O", 0.9839, 0.2656, 0.008], ["Si", 0.5716, 0.4736, 0.8777], ["Zr", 0.472, 0.6848, 0.0193], ["O", 0.028, 0.2222, 0.5281], ["O", 0.2397, 0.5748, 0.6184], ["O", 0.699, 0.2037, 0.3045], ["O", 0.6011, 0.4008, 0.371], ["Zr", 0.8059, 0.2867, 0.9074], ["Si", 0.9033, 0.1664, 0.5162], ["O", 0.7839, 0.9334, 0.7639], ["O", 0.5286, 0.3261, 0.132], ["O", 0.2857, 0.3085, 0.9433], ["O", 0.4646, 0.7112, 0.1832], ["Si", 0.0312, 0.3996, 0.7717], ["O", 0.486, 0.5142, 0.9866], ["O", 0.1808, 0.9187, 0.4297], ["O", 0.4518, 0.1316, 0.5525], ["O", 0.887, 0.0998, 0.3954], ["O", 0.1575, 0.4462, 0.4429], ["Si", 0.1854, 0.7364, 0.9351], ["O", 0.6443, 0.0536, 0.6312], ["Si", 0.7412, 0.3213, 0.6299], ["Zr", 0.4353, 0.3001, 0.6764], ["O", 0.808, 0.3274, 0.1071], ["O", 0.3064, 0.6955, 0.9866], ["O", 0.0171, 0.9013, 0.0994], ["Si", 0.8, 0.1021, 0.286], ["O", 0.0984, 0.4767, 0.8678], ["O", 0.0433, 0.4542, 0.644], ["O", 0.4555, 0.1606, 0.3201], ["O", 0.0146, 0.3238, 0.2279], ["O", 0.6066, 0.2968, 0.5993], ["O", 0.3052, 0.9937, 0.2571], ["O", 0.4839, 0.4211, 0.7832], ["Si", 0.1449, 0.9001, 0.564], ["Zr", 0.1244, 0.451, 0.2727], ["Si", 0.8386, 0.9866, 0.8901], ["O", 0.5229, 0.8056, 0.8857], ["O", 0.8304, 0.6896, 0.5308], ["O", 0.4347, 0.3745, 0.4953], ["O", 0.1437, 0.0792, 0.0007], ["O", 0.4595, 0.9329, 0.6943], ["O", 0.266, 0.4562, 0.1784], ["O", 0.8476, 0.678, 0.7965], ["O", 0.856, 0.587, 0.0351], ["O", 0.6628, 0.3795, 0.927], ["O", 0.1735, 0.6923, 0.8008], ["Si", 0.508, 0.063, 0.6654], ["Si", 0.7677, 0.9858, 0.6306], ["Si", 0.9599, 0.7389, 0.5006], ["Zr", 0.711, 0.7654, 0.8695], ["O", 0.9014, 0.4249, 0.8315], ["O", 0.3962, 0.7088, 0.7256], ["O", 0.0704, 0.6879, 0.0029], ["O", 0.2678, 0.28, 0.6556], ["O", 0.6605, 0.6975, 0.0316], ["O", 0.7623, 0.9035, 0.5189], ["Si", 0.0761, 0.9573, 0.9865], ["Si", 0.3225, 0.1323, 0.2804], ["O", 0.796, 0.1134, 0.9253], ["O", 0.2343, 0.806, 0.6139], ["Si", 0.7563, 0.6404, 0.1203], ["O", 0.9783, 0.9794, 0.8858], ["Zr", 0.7117, 0.6122, 0.6411], ["Zr", 0.6674, 0.3703, 0.205], ["O", 0.4476, 0.5802, 0.3683], ["O", 0.4789, 0.1546, 0.7662], ["O", 0.2396, 0.1745, 0.3849], ["O", 0.0145, 0.8448, 0.5769]]}, "structure_after_r2scan": {"lattice_angstrom": [[11.378, -0.159, 0.469], [-0.159, 11.527, 0.14], [0.469, 0.14, 11.556]], "sites_fractional": [["O", 0.8186, 0.7311, 0.2016], ["Si", 0.9311, 0.267, 0.1126], ["Zr", 0.7533, 0.8234, 0.3585], ["O", 0.652, 0.5759, 0.8134], ["Si", 0.1293, 0.5466, 0.5355], ["Si", 0.5021, 0.8009, 0.7523], ["O", 0.9446, 0.8057, 0.3628], ["O", 0.6921, 0.5315, 0.2022], ["O", 0.0402, 0.5967, 0.2362], ["O", 0.36, 0.7884, 0.3785], ["O", 0.1252, 0.0301, 0.63], ["O", 0.1825, 0.8805, 0.9138], ["O", 0.7757, 0.8822, 0.9633], ["Zr", 0.1594, 0.1907, 0.5834], ["O", 0.0395, 0.2664, 0.7398], ["Zr", 0.1542, 0.2492, 0.8852], ["Si", 0.2578, 0.7028, 0.6925], ["Zr", 0.9795, 0.5862, 0.9058], ["Si", 0.4922, 0.4704, 0.4639], ["Si", 0.2604, 0.8752, 0.3335], ["O", 0.7827, 0.2573, 0.7309], ["O", 0.2986, 0.2201, 0.2118], ["O", 0.0567, 0.6526, 0.4865], ["O", 0.5922, 0.751, 0.371], ["O", 0.7488, 0.9709, 0.2701], ["Si", 0.465, 0.7025, 0.3349], ["Zr", 0.3605, 0.3449, 0.0998], ["O", 0.7816, 0.4554, 0.6126], ["O", 0.1824, 0.8117, 0.2418], ["Zr", 0.5792, 0.2086, 0.4515], ["O", 0.883, 0.0743, 0.5972], ["O", 0.8925, 0.135, 0.1556], ["O", 0.7879, 0.2546, 0.5004], ["O", 0.632, 0.7647, 0.6954], ["O", 0.5707, 0.5489, 0.5457], ["Zr", 0.0247, 0.7671, 0.1929], ["O", 0.983, 0.2697, 0.9775], ["Si", 0.5724, 0.468, 0.8777], ["Zr", 0.4733, 0.6773, 0.0314], ["O", 0.0211, 0.2433, 0.5017], ["O", 0.2385, 0.5998, 0.6034], ["O", 0.7064, 0.196, 0.299], ["O", 0.5796, 0.3814, 0.3839], ["Zr", 0.8046, 0.2844, 0.8962], ["Si", 0.9028, 0.1699, 0.4924], ["O", 0.7869, 0.9324, 0.7552], ["O", 0.5265, 0.3261, 0.1374], ["O", 0.2939, 0.307, 0.954], ["O", 0.4667, 0.7026, 0.195], ["Si", 0.0211, 0.4035, 0.7521], ["O", 0.4851, 0.5105, 0.9895], ["O", 0.1716, 0.9062, 0.4437], ["O", 0.4565, 0.1283, 0.5765], ["O", 0.8971, 0.1026, 0.3734], ["O", 0.165, 0.4642, 0.43], ["Si", 0.1933, 0.744, 0.9388], ["O", 0.6527, 0.0597, 0.6264], ["Si", 0.7415, 0.3217, 0.62], ["Zr", 0.4307, 0.2938, 0.6985], ["O", 0.8021, 0.324, 0.0947], ["O", 0.3124, 0.7102, 0.9918], ["O", 0.0259, 0.9116, 0.088], ["Si", 0.8088, 0.0987, 0.2709], ["O", 0.1068, 0.4485, 0.8498], ["O", 0.0423, 0.4762, 0.6323], ["O", 0.4678, 0.1606, 0.3437], ["O", 0.0102, 0.3351, 0.1988], ["O", 0.602, 0.3028, 0.6053], ["O", 0.3181, 0.9991, 0.2847], ["O", 0.4825, 0.424, 0.7869], ["Si", 0.126, 0.902, 0.5783], ["Zr", 0.1172, 0.4568, 0.2653], ["Si", 0.8367, 0.9853, 0.8805], ["O", 0.5301, 0.7884, 0.8894], ["O", 0.8238, 0.6875, 0.5191], ["O", 0.4043, 0.3792, 0.5385], ["O", 0.1442, 0.0944, 0.9596], ["O", 0.4714, 0.9317, 0.717], ["O", 0.2646, 0.4686, 0.1667], ["O", 0.8791, 0.6855, 0.817], ["O", 0.8675, 0.5743, 0.0411], ["O", 0.6555, 0.3683, 0.9204], ["O", 0.1765, 0.6762, 0.8156], ["Si", 0.5167, 0.0634, 0.6841], ["Si", 0.7729, 0.9839, 0.6217], ["Si", 0.9552, 0.7468, 0.4919], ["Zr", 0.7246, 0.7568, 0.8644], ["O", 0.8965, 0.4375, 0.8237], ["O", 0.3952, 0.7147, 0.721], ["O", 0.0765, 0.6915, 0.0156], ["O", 0.2574, 0.2421, 0.7206], ["O", 0.6695, 0.6817, 0.03], ["O", 0.7594, 0.9029, 0.5128], ["Si", 0.0799, 0.9676, 0.965], ["Si", 0.3306, 0.1355, 0.3184], ["O", 0.7921, 0.1111, 0.9126], ["O", 0.2163, 0.8251, 0.6457], ["Si", 0.7615, 0.6319, 0.1226], ["O", 0.978, 0.975, 0.8728], ["Zr", 0.6991, 0.6018, 0.6286], ["Zr", 0.6627, 0.3611, 0.2104], ["O", 0.437, 0.5679, 0.3814], ["O", 0.4932, 0.1542, 0.7853], ["O", 0.2507, 0.1651, 0.4362], ["O", 0.9935, 0.8411, 0.5858]]}, "run_times": ["r²SCAN and HSE06 on the channel's crystal in our DFT code (8 atoms): 26 s on 16 vCPUs (Intel Xeon).", "melt, quench and vibrations of the glass with PET-MAD, 6 runs (105 atoms): 914 to 1,838 s each on 4 vCPUs (AMD EPYC, Intel Xeon).", "r²SCAN relaxation of the glass in our DFT code, 6 runs (105 atoms): 167 to 313 s each on 16 vCPUs (AMD EPYC).", "levels of the glass in our DFT code, once with HSE06 and twice with dielectric-dependent PBE0, 6 runs (105 atoms): 193 to 270 s each on 16 vCPUs (AMD EPYC).", "melt and quench of the insulator on the channel with PET-MAD, 10 runs (224 atoms): 1,053 to 1,274 s each on 16 vCPUs (AMD EPYC).", "r²SCAN relaxation of the stack in our DFT code, 10 runs (224 atoms): 107 to 397 s each on 16 vCPUs (AMD EPYC, Intel Xeon)."]}